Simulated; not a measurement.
{"series": "added O (3/2 for each (1×1) cell), on bare close-packed faces of the class: metal", "what_changes": "the material, and with it the slab's cell and thickness", "about": "These values are gathered from the members' own records, and the series may have further members that aren't given here. A pair of members is compared in the methods that have both. The methods disagree on it if two put it in opposite orders, each by more than any stated margin, and it's otherwise too close to tell if one is within that margin. Signs are counted likewise. A percentage is null where the mean size is within the margin. Agreement between methods doesn't show that they're right.", "quantities": [{"quantity": "the mean energy of 1/2 O₂(g) → O(surface), in eV", "methods_and_checks": [{"for": ["bare Ag(111), at 20.8 per nm²", "bare Al(111), at 21.8 per nm²", "bare Au(111), at 20.6 per nm²", "bare Cu(111), at 27.3 per nm²", "bare Ir(111), at 23.6 per nm²", "bare Pd(111), at 22.9 per nm²", "bare Pt(111), at 22.5 per nm²", "bare Rh(111), at 24.1 per nm²", "bare Ru(0001), at 23.8 per nm²"], "about": "r²SCAN+rVV10, on the lowest structures that a search on learned potentials and DFT's relaxations found. A mean or a change counts from the starting surface. RPBE and rev-vdW-DF2 are single points on the r²SCAN+rVV10 structures and lattice, and of those only rev-vdW-DF2 has dispersion. The cell keeps the untreated lattice, so a modified layer can be strained. Energies have no zero-point, thermal or spin–orbit terms, and none is a barrier. Against measurements, r²SCAN+rVV10 overbound atoms on metals by a mean 12% of their bonds (28% for halogens), where RPBE erred by 5%, and its shifts of levels were off by 38%. Both missed our marks."}, {"for": ["bare Co(0001), at 28.5 per nm²", "bare Ni(111), at 28.9 per nm²"], "about": "r²SCAN+rVV10, on the lowest structures that a search on learned potentials and DFT's relaxations found. A mean or a change counts from the starting surface. The cell keeps the untreated lattice, so a modified layer can be strained. Energies have no zero-point, thermal or spin–orbit terms, and none is a barrier. Against measurements, r²SCAN+rVV10 overbound atoms on metals by a mean 12% of their bonds (28% for halogens), where RPBE erred by 5%, and its shifts of levels were off by 38%. Both missed our marks."}], "members": [{"member": "bare Ag(111), at 20.8 per nm²", "note": "Back bonds broken in the cell: 55. Added atoms that lie beneath a neighbour: 10. Atoms other than H, N, O, S and halogens that lie over 1.2 Å from the starting places that they best match: 17 Ag (up to 3.0 Å; 12 lifted by over 1.5 Å, and at most 2.6). With so many moved, another matching of the atoms could give far fewer broken and new bonds. New bonds among the surface's own atoms: 13 Ag–Ag. Its own record lists a doubt.", "r²SCAN+rVV10": -0.49, "RPBE": 0.04, "rev-vdW-DF2": -0.38}, {"member": "bare Al(111), at 21.8 per nm²", "note": "Back bonds broken in the cell: 26. Added atoms that lie beneath a neighbour: 6. Atoms other than H, N, O, S and halogens that lie over 1.2 Å from the starting places that they best match: 12 Al (up to 1.9 Å). With so many moved, another matching of the atoms could give far fewer broken and new bonds. New bonds among the surface's own atoms: 1 Al–Al.", "r²SCAN+rVV10": -5.16, "RPBE": -4.29, "rev-vdW-DF2": -4.94}, {"member": "bare Au(111), at 20.6 per nm²", "note": "Back bonds broken in the cell: 45. Added atoms that lie beneath a neighbour: 15. Atoms other than H, N, O, S and halogens that lie over 1.2 Å from the starting places that they best match: 8 Au (up to 3.3 Å; 4 lifted by over 1.5 Å, and at most 2.9). With so many moved, another matching of the atoms could give far fewer broken and new bonds. New bonds among the surface's own atoms: 1 Au–Au.", "r²SCAN+rVV10": -0.18, "RPBE": 0.25, "rev-vdW-DF2": -0.17}, {"member": "bare Co(0001), at 28.5 per nm²", "note": "Back bonds broken in the cell: 38. Added atoms that lie beneath a neighbour: 14. Atoms other than H, N, O, S and halogens that lie over 1.2 Å from the starting places that they best match: 5 Co (up to 3.3 Å; 3 lifted by over 1.5 Å, and at most 2.9). New bonds among the surface's own atoms: 4 Co–Co. Its own record lists a doubt.", "r²SCAN+rVV10": -2.33, "RPBE": -1.36, "rev-vdW-DF2": -1.91}, {"member": "bare Cu(111), at 27.3 per nm²", "note": "Back bonds broken in the cell: 77. Added atoms that lie beneath a neighbour: 14. Atoms other than H, N, O, S and halogens that lie over 1.2 Å from the starting places that they best match: 19 Cu (up to 3.6 Å; 12 lifted by over 1.5 Å, and at most 3.6). With so many moved, another matching of the atoms could give far fewer broken and new bonds. New bonds among the surface's own atoms: 14 Cu–Cu. Its own record lists a doubt.", "r²SCAN+rVV10": -1.5, "RPBE": -0.87, "rev-vdW-DF2": -1.34}, {"member": "bare Ir(111), at 23.6 per nm²", "note": "Back bonds broken in the cell: 49. Added atoms that lie beneath a neighbour: 7. Atoms other than H, N, O, S and halogens that lie over 1.2 Å from the starting places that they best match: 4 Ir (up to 3.1 Å; 4 lifted by over 1.5 Å, and at most 2.6). New bonds among the surface's own atoms: 1 Ir–Ir. Its own record lists a doubt.", "r²SCAN+rVV10": -1.17, "RPBE": -0.63, "rev-vdW-DF2": -1.12}, {"member": "bare Ni(111), at 28.9 per nm²", "note": "Back bonds broken in the cell: 63. Added atoms that lie beneath a neighbour: 10. Atoms other than H, N, O, S and halogens that lie over 1.2 Å from the starting places that they best match: 13 Ni (up to 3.3 Å; 9 lifted by over 1.5 Å, and at most 3.0). With so many moved, another matching of the atoms could give far fewer broken and new bonds. New bonds among the surface's own atoms: 2 Ni–Ni. Its own record lists a doubt.", "r²SCAN+rVV10": -2.05, "RPBE": -1.2, "rev-vdW-DF2": -1.69}, {"member": "bare Pd(111), at 22.9 per nm²", "note": "Back bonds broken in the cell: 45. Added atoms that lie beneath a neighbour: 9. Atoms other than H, N, O, S and halogens that lie over 1.2 Å from the starting places that they best match: 7 Pd (up to 2.7 Å; 7 lifted by over 1.5 Å, and at most 2.6). New bonds among the surface's own atoms: 4 Pd–Pd. Its own record lists a doubt.", "r²SCAN+rVV10": -0.83, "RPBE": -0.32, "rev-vdW-DF2": -0.79}, {"member": "bare Pt(111), at 22.5 per nm²", "note": "Back bonds broken in the cell: 37. Added atoms that lie beneath a neighbour: 8. Atoms other than H, N, O, S and halogens that lie over 1.2 Å from the starting places that they best match: 9 Pt (up to 3.2 Å; 9 lifted by over 1.5 Å, and at most 2.4). With so many moved, another matching of the atoms could give far fewer broken and new bonds. Its own record lists a doubt.", "r²SCAN+rVV10": -0.85, "RPBE": -0.45, "rev-vdW-DF2": -0.81}, {"member": "bare Rh(111), at 24.1 per nm²", "note": "Back bonds broken in the cell: 48. Added atoms that lie beneath a neighbour: 9. Atoms other than H, N, O, S and halogens that lie over 1.2 Å from the starting places that they best match: 11 Rh (up to 3.4 Å; 4 lifted by over 1.5 Å, and at most 2.5). With so many moved, another matching of the atoms could give far fewer broken and new bonds. New bonds among the surface's own atoms: 1 Rh–Rh. Its own record lists a doubt.", "r²SCAN+rVV10": -1.41, "RPBE": -0.8, "rev-vdW-DF2": -1.3}, {"member": "bare Ru(0001), at 23.8 per nm²", "note": "Back bonds broken in the cell: 30. Added atoms that lie beneath a neighbour: 9. Atoms other than H, N, O, S and halogens that lie over 1.2 Å from the starting places that they best match: 12 Ru (up to 3.0 Å; 3 lifted by over 1.5 Å, and at most 2.8). With so many moved, another matching of the atoms could give far fewer broken and new bonds. New bonds among the surface's own atoms: 9 Ru–Ru. All the atoms left in one of its planes have slid sideways, and so changed their partners. Its own record lists a doubt.", "r²SCAN+rVV10": -1.83, "RPBE": -1.26, "rev-vdW-DF2": -1.74}], "agreement": {"margin": 0.03, "all methods": {"on_each_member's_sign": {"agree": 9, "disagree": 2}, "on_each_pair's_order": {"agree": 53, "disagree": 1, "too_close_to_tell": 1}}, "RPBE against r²SCAN+rVV10": {"on_each_member's_sign": {"agree": 9, "disagree": 2}, "on_each_pair's_order": {"agree": 53, "disagree": 1, "too_close_to_tell": 1}, "mean_difference": 0.628, "mean_absolute_difference_as_percent_of_the_mean_size": 38.8, "mean_absolute_difference_in_changes_between_members_as_percent_of_their_mean_size": 15.4}, "rev-vdW-DF2 against r²SCAN+rVV10": {"on_each_member's_sign": {"agree": 11, "disagree": 0}, "on_each_pair's_order": {"agree": 53, "disagree": 1, "too_close_to_tell": 1}, "mean_difference": 0.146, "mean_absolute_difference_as_percent_of_the_mean_size": 9.0, "mean_absolute_difference_in_changes_between_members_as_percent_of_their_mean_size": 10.8}}}, {"quantity": "the change of the work function, in eV", "methods_and_checks": [{"for": ["bare Ag(111), at 20.8 per nm²", "bare Al(111), at 21.8 per nm²", "bare Au(111), at 20.6 per nm²", "bare Cu(111), at 27.3 per nm²", "bare Ir(111), at 23.6 per nm²", "bare Pd(111), at 22.9 per nm²", "bare Pt(111), at 22.5 per nm²", "bare Rh(111), at 24.1 per nm²", "bare Ru(0001), at 23.8 per nm²"], "about": "r²SCAN+rVV10, on the lowest structures that a search on learned potentials and DFT's relaxations found. A mean or a change counts from the starting surface. RPBE and rev-vdW-DF2 are single points on the r²SCAN+rVV10 structures and lattice, and of those only rev-vdW-DF2 has dispersion. The cell keeps the untreated lattice, so a modified layer can be strained. Energies have no zero-point, thermal or spin–orbit terms, and none is a barrier. Against measurements, r²SCAN+rVV10 overbound atoms on metals by a mean 12% of their bonds (28% for halogens), where RPBE erred by 5%, and its shifts of levels were off by 38%. Both missed our marks. A rebuilt layer's shift of levels depends on the structure that its search ended in, which all the methods share. In 76 such layers a second search moved it by a mean 22% (0.24 eV) in r²SCAN+rVV10, and by up to 2 eV, with a change of sign. It moved 78 plain overlayers' shifts by a mean 4%, and seven of those by 0.05 to 0.5 eV."}, {"for": ["bare Co(0001), at 28.5 per nm²", "bare Ni(111), at 28.9 per nm²"], "about": "r²SCAN+rVV10, on the lowest structures that a search on learned potentials and DFT's relaxations found. A mean or a change counts from the starting surface. The cell keeps the untreated lattice, so a modified layer can be strained. Energies have no zero-point, thermal or spin–orbit terms, and none is a barrier. Against measurements, r²SCAN+rVV10 overbound atoms on metals by a mean 12% of their bonds (28% for halogens), where RPBE erred by 5%, and its shifts of levels were off by 38%. Both missed our marks. A rebuilt layer's shift of levels depends on the structure that its search ended in, which all the methods share. In 76 such layers a second search moved it by a mean 22% (0.24 eV) in r²SCAN+rVV10, and by up to 2 eV, with a change of sign. It moved 78 plain overlayers' shifts by a mean 4%, and seven of those by 0.05 to 0.5 eV."}], "members": [{"member": "bare Ag(111), at 20.8 per nm²", "note": "Its own record lists a doubt.", "r²SCAN+rVV10": 0.62, "RPBE": 0.54, "rev-vdW-DF2": 0.55}, {"member": "bare Al(111), at 21.8 per nm²", "r²SCAN+rVV10": 0.38, "RPBE": 0.32, "rev-vdW-DF2": 0.46}, {"member": "bare Au(111), at 20.6 per nm²", "r²SCAN+rVV10": 1.7, "RPBE": 1.53, "rev-vdW-DF2": 1.47}, {"member": "bare Co(0001), at 28.5 per nm²", "note": "Its own record lists a doubt.", "r²SCAN+rVV10": 0.07, "RPBE": -0.17, "rev-vdW-DF2": -0.12}, {"member": "bare Cu(111), at 27.3 per nm²", "note": "Its own record lists a doubt.", "r²SCAN+rVV10": 0.55, "RPBE": 0.54, "rev-vdW-DF2": 0.62}, {"member": "bare Ir(111), at 23.6 per nm²", "note": "Its own record lists a doubt.", "r²SCAN+rVV10": 0.21, "RPBE": 0.13, "rev-vdW-DF2": 0.14}, {"member": "bare Ni(111), at 28.9 per nm²", "note": "Its own record lists a doubt.", "r²SCAN+rVV10": 0.67, "RPBE": 0.2, "rev-vdW-DF2": 0.26}, {"member": "bare Pd(111), at 22.9 per nm²", "note": "Its own record lists a doubt.", "r²SCAN+rVV10": 1.01, "RPBE": 0.86, "rev-vdW-DF2": 0.83}, {"member": "bare Pt(111), at 22.5 per nm²", "note": "Its own record lists a doubt.", "r²SCAN+rVV10": 0.43, "RPBE": 0.37, "rev-vdW-DF2": 0.37}, {"member": "bare Rh(111), at 24.1 per nm²", "note": "Its own record lists a doubt.", "r²SCAN+rVV10": 0.57, "RPBE": 0.44, "rev-vdW-DF2": 0.42}, {"member": "bare Ru(0001), at 23.8 per nm²", "note": "Its own record lists a doubt.", "r²SCAN+rVV10": 1.17, "RPBE": 1.1, "rev-vdW-DF2": 1.05}], "agreement": {"margin": 0.03, "RPBE against r²SCAN+rVV10": {"on_each_member's_sign": {"agree": 10, "disagree": 1}, "on_each_pair's_order": {"agree": 48, "disagree": 5, "too_close_to_tell": 2}, "mean_difference": -0.138, "mean_absolute_difference_as_percent_of_the_mean_size": 20.6, "mean_absolute_difference_in_changes_between_members_as_percent_of_their_mean_size": 24.7}, "rev-vdW-DF2 against r²SCAN+rVV10": {"on_each_member's_sign": {"agree": 10, "disagree": 1}, "on_each_pair's_order": {"agree": 46, "disagree": 8, "too_close_to_tell": 1}, "mean_difference": -0.121, "mean_absolute_difference_as_percent_of_the_mean_size": 22.1, "mean_absolute_difference_in_changes_between_members_as_percent_of_their_mean_size": 30.1}}}]}